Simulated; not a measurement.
{"formula": "CoMn2Te4", "space_group": "Fd-3m", "property": "Bader charges", "method": {"name": "r²SCAN, with Bader's analysis of the density", "program": "our DFT code", "known_error": "In our tests on over 100 crystals, our DFT code's and VASP's mean charges of an element differed by 0.01 e in the median, and by about 0.3 e at most, in perchlorates, where our DFT code's match a calculation with all the electrons."}, "notes": ["A Bader charge is not an oxidation state: in a salt it's usually smaller, and in an alloy it also counts how the atoms share the space.", "Our own script averages the atoms' charges, and gives any maximum of the density on a bond between two like atoms of a non-metal or metalloid to those atoms.", "Electrons between the atoms, as in an electride, count as an atom's unless the density has a maximum there.", "The values leave out spin–orbit coupling.", "The remaining notes are on the crystal's structure and ground state.", "r²SCAN can give a metal moments that are too large, or that the real one lacks, and can choose the wrong order."], "caution": "The crystal's structure or ground state is in some doubt; see the notes after the results.", "structure": {"origin_choice": 2, "cell": {"a": 11.319}, "sites": [["Co", "8a", 0.125, 0.125, 0.125], ["Mn", "16d", 0.5, 0.5, 0.5], ["Te", "32e", 0.2541, 0.2541, 0.2541]], "relaxed_in": "r²SCAN", "starting_structure": "a calculated one from the Open Quantum Materials Database"}, "values": {"mean_charges_e": {"Co": 0.45, "Mn": 0.94, "Te": -0.58}, "mean_basin_volumes_Å3": {"Co": 16.1, "Mn": 12.9, "Te": 34.8}}, "ground_state": {"method": "r²SCAN", "program": "our DFT code", "energy_above_hull_meV_per_atom": 78, "magnetic_order": "ferrimagnetic"}, "notes_on_the_results": {"notes": ["The remaining notes are on the crystal's structure and ground state.", "The Co and Mn ions lie on a symmetry axis and, by a rough count from the net moment, may have their d level partly filled, and no run started from a Jahn–Teller distortion that alternates from ion to ion. So r²SCAN could have missed a gap that needs such a distortion, or an order of the orbitals or charges."]}, "run_times": {"this_property": ["Our DFT code, r²SCAN single point with Bader charges (14 atoms, 6×6×6 k-mesh, spin-polarised): 42 s on 4 vCPUs (AMD EPYC)."]}}